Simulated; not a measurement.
{"material": "monolayer ZrNCl on Tl(0001)", "family": "contacts to monolayer semiconductors", "design": {"channel": "ZrNCl", "contact": "Tl", "face": null}, "system": "monolayer ZrNCl on Tl(0001)", "channel": "ZrNCl", "contact": "Tl", "contact_structure": "hcp", "contact_face": "(0001)", "method": "One unstrained sheet on a slab of the contact, relaxed in r²SCAN+rVV10 by our DFT code, with 0.1 eV of Gaussian smearing, from a structure that the learned potential PET-MAD had chosen and relaxed. The Fermi level and the electrostatic potential are from r²SCAN+rVV10 single points in our DFT code. The work of separation is from r²SCAN+rVV10 single points on the whole and its two parts, in our DFT code. The free sheet's HSE06 band edges, from our DFT code, with corrections for spin–orbit coupling and the k-mesh from r²SCAN+rVV10 in VASP 6.6.1 (our patched build), are placed by the electrostatic potential at the sheet's innermost atoms. The values are the cells' weighted mean. The sheet can shift the work function even of this contact's underside, so that is taken from a single point on each bare slab, with the contact's atoms left in place, in r²SCAN+rVV10 in our DFT code. The change in the vacuum level is counted from that bare underside too, so it includes any change that the sheet makes by moving the contact's top atoms.", "check_against_measurements": {"summary": "Against published spectra of 18 monolayers on clean conductors (such as those of Bruix et al.), hole barriers were 0.20 eV off (root mean square, and 0.64 at worst), and the change from one channel to another 0.13 eV off, while three monolayer transistors' electron barriers (Xing et al. and Liu et al.) were 0.16 to 0.63 eV under the calculated ones. The change from one contact to another is much less sure: in those spectra it was 0.23 eV off, no better than predicting no change (0.20), and in devices, mostly of thicker flakes that were calculated as one sheet, it was 0.34 eV off against 0.42, a gain that rests on one laboratory's series, with only 5 of 14 large calculated changes measured at half their size or more. One more measured contact gave no result, as its relaxation didn't settle. A later comparison, with one spectrum each of MoSSe, WSSe, PtTe₂, phosphorene, arsenene and PbI₂ (such as that of Sakano et al.), was worse: their hole barriers were 0.38 eV off (0.73 for phosphorene), and a change of channel 0.41 eV, against 0.73 for predicting none. Beyond those, only the dichalcogenides of Mo and W, PtSe₂, InSe and GaSe were compared. The other properties, the metallic compounds and most of the other contacts weren't.", "properties": {"electron barrier": {"bar": "missed, with an error of 0.23 eV in a change of contact in spectra, against 0.20 for predicting no change, though it met the bar in devices and, over all the spectra, for a change of channel", "least_change_taken_as_resolved": "0.45 eV"}, "hole barrier": {"bar": "missed, with an error of 0.23 eV in a change of contact in spectra, against 0.20 for predicting no change, though it met the bar in devices and, over all the spectra, for a change of channel", "least_change_taken_as_resolved": "0.45 eV"}}, "failed": {"a barrier's change between two contacts, against spectra": "an error in a change of 0.23 eV, against a bar of 0.40 and 0.20 for predicting no change, though it beat that against devices"}}, "limits": "This is an ideal, clean and static contact to an undoped sheet, unlike a metal that is evaporated straight onto one. The free sheet's edges are moved rigidly, which leaves out the contact's screening of the gap and the mixing of their states. Barriers read from transistors can be far lower. Only pure Fe, Co and Ni have spin, and no charge density wave is looked for, though a contact's free top layer can relax into one. A thin slab's work function and the change in its vacuum level swing with its thickness, and the sheet can settle differently on each slab. Here the two slabs' changes are 0.16 eV apart (4.5% of the work function).", "definitions": "The electron barrier is the sheet's conduction edge less the Fermi level, and the hole barrier the Fermi level less its valence edge. The spacing is between the two facing planes of atoms. The work of separation parts the two without letting either relax.", "free_sheet": {"structure": "β", "lattice_A": [3.604, 3.604], "ionisation_energy_eV": 7.379, "electron_affinity_eV": 4.498}, "values": {"electron_barrier_eV": 0.118, "hole_barrier_eV": 2.763, "work_function_of_slab_underside_eV": 3.546, "vacuum_level_change_on_adding_sheet_eV": 1.151, "rigid_work_of_separation_J_per_m2": 0.374, "spacing_between_outer_planes_A": 3.09}, "cells": [{"contact_thickness": "4 planes", "contact_strains": [0.0273, 0.0273], "area_A2": 11.25, "weight": 0.5, "values": {"electron_barrier_eV": 0.129, "hole_barrier_eV": 2.752, "work_function_of_slab_underside_eV": 3.632, "vacuum_level_change_on_adding_sheet_eV": 1.071, "rigid_work_of_separation_J_per_m2": 0.358, "spacing_between_outer_planes_A": 3.132}, "largest_force_eV_per_A": 0.005, "structure_from_learned_potential": {"cell_A": [[3.604, 0.0, 0.0], [-1.802, 3.121, 0.0], [0.0, 0.0, 31.526]], "symbols": ["Zr", "Zr", "N", "N", "Cl", "Cl", "Tl", "Tl", "Tl", "Tl"], "positions_A": [[1.772, 3.14, 22.726], [3.572, 4.179, 20.117], [1.771, 3.138, 20.534], [3.573, 4.178, 22.264], [1.768, 5.219, 24.526], [1.77, 5.22, 18.249], [-0.043, 0.009, 15.109], [0.0, 2.081, 12.358], [0.0, 0.0, 9.722], [0.0, 2.081, 7.0]]}, "structure_after_dft": {"cell_A": [[3.604, 0.0, 0.0], [-1.802, 3.121, 0.0], [0.0, 0.0, 31.526]], "symbols": ["Zr", "Zr", "N", "N", "Cl", "Cl", "Tl", "Tl", "Tl", "Tl"], "positions_A": [[1.772, 3.138, 22.639], [3.574, 4.179, 20.037], [1.772, 3.138, 20.46], [3.574, 4.179, 22.189], [1.772, 5.219, 24.444], [1.772, 5.219, 18.183], [-0.002, 0.002, 15.051], [0.0, 2.081, 12.373], [0.0, 0.0, 9.941], [0.0, 2.081, 7.284]]}}, {"contact_thickness": "5 planes", "contact_strains": [0.0273, 0.0273], "area_A2": 11.25, "weight": 0.5, "values": {"electron_barrier_eV": 0.108, "hole_barrier_eV": 2.773, "work_function_of_slab_underside_eV": 3.459, "vacuum_level_change_on_adding_sheet_eV": 1.23, "rigid_work_of_separation_J_per_m2": 0.391, "spacing_between_outer_planes_A": 3.048}, "largest_force_eV_per_A": 0.006, "structure_from_learned_potential": {"cell_A": [[3.604, 0.0, 0.0], [-1.802, 3.121, 0.0], [0.0, 0.0, 34.219]], "symbols": ["Zr", "Zr", "N", "N", "Cl", "Cl", "Tl", "Tl", "Tl", "Tl", "Tl"], "positions_A": [[0.074, 0.037, 25.421], [1.874, 1.076, 22.812], [0.073, 0.036, 23.23], [1.875, 1.076, 24.957], [0.07, 2.116, 27.219], [0.072, 2.117, 20.945], [0.017, 0.015, 17.803], [0.0, 2.081, 15.043], [0.0, 0.0, 12.385], [0.0, 2.081, 9.735], [0.0, 0.0, 7.0]]}, "structure_after_dft": {"cell_A": [[3.604, 0.0, 0.0], [-1.802, 3.121, 0.0], [0.0, 0.0, 34.219]], "symbols": ["Zr", "Zr", "N", "N", "Cl", "Cl", "Tl", "Tl", "Tl", "Tl", "Tl"], "positions_A": [[0.066, 0.034, 25.295], [1.868, 1.074, 22.694], [0.066, 0.034, 23.115], [1.868, 1.074, 24.845], [0.066, 2.115, 27.1], [0.065, 2.114, 20.835], [0.016, 0.008, 17.787], [0.0, 2.081, 15.041], [0.0, 0.0, 12.516], [0.0, 2.081, 10.014], [0.0, 0.0, 7.316]]}}], "notes_on_the_results": {"notes": ["in the slab's own method the sheet's conduction edge lies at −0.14 eV from the Fermi level, so with 0.1 eV of smearing electrons enter that band and hold the Fermi level there; the electron barrier uses HSE06's edge with its spin–orbit shift, which lies at +0.26 eV from that one"]}, "run_times": ["starting structure from the learned potential PET-MAD, 2 runs (10 to 11 atoms): 16 to 23 s each on 16 vCPUs (AMD EPYC).", "r²SCAN+rVV10 relaxation in our DFT code, 2 runs (10 to 11 atoms): 53 to 77 s each on 16 vCPUs (Intel Xeon).", "r²SCAN+rVV10 single point in our DFT code, 2 runs (10 to 11 atoms): 35 to 50 s each on 16 vCPUs (AMD EPYC, Intel Xeon).", "r²SCAN+rVV10 single points on the whole and its two parts in our DFT code, 2 runs (10 to 11 atoms): 32 to 62 s each on 16 vCPUs (Intel Xeon).", "single point in r²SCAN+rVV10, in our DFT code, 2 runs (4 to 5 atoms): 13 to 20 s each on 8 vCPUs (Intel Xeon)."]}